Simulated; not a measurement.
{"material": "amorphous Sn₇₁Al₁₅In₁₄ oxide", "family": "amorphous oxide semiconductors", "design": {"base": "Sn", "second": "Al", "second_percent": 15, "third": "In", "third_percent": 14, "fourth": null, "fourth_percent": 0}, "nominal_atomic_percent": {"Al": 5.25, "In": 4.9, "O": 64.97, "Sn": 24.87}, "method": "One cell of this glass, which learned potentials quenched from the melt and DFT then relaxed. One cell's values scatter about the glass's. Springs kept the hot anions from pairing. So fast a quench leaves more disorder than a real glass has, and the composition may really crystallise or unmix. VASP then calculated the cells in r²SCAN+rVV10 at one k-point, without spin. A cell counts as relaxed if no force is over 0.15 eV/Å. A learned potential proposes how the ions follow a strain or a field, and directions in which it slides are pinned. That can leave one cell's modulus a fifth too high. The moduli are Voigt's averages, an upper bound. Neighbours are counted within 1.32 times the cation's usual distance to its three nearest anions, and their means are over the cations. The mean bond length averages each kind of bond's median. The formation energy is from the elements' crystals and molecules, whose runs had their own cutoff and k-meshes, with no correction. The electrons' responses are plain r²SCAN's. ε∞ is from our DFT code, by perturbation theory on a 3×3×3 mesh, with the cells as VASP had relaxed them. The ions' part of κ is VASP's, with Born charges from a finite field at one k-point. The spectrum is VASP's, of independent electrons on a 3×3×3 mesh, with the empty bands raised by HSE06's shift. Tauc's line is fitted where α is 30,000 to 200,000 per cm, and no gap is given where it ends well below the cells' lowest transitions. The index is at 633 nm, from our DFT code's ε∞, with that spectrum's dispersion.", "check_against_measurements": {"summary": "Against measurements on dense films and bulk glasses of oxides and oxynitrides, this method's mean error, and its root-mean-square error in a change, were: density 1% low and 5% (45 cases); Young's modulus 18% low and 21% (29 cases); index 1% high and 3% (34 cases); dielectric constant κ 3% low and 37% (76 cases); Tauc gap 13% low and 23% (31 cases, and 1 with no value). Over amorphous materials of all sorts, they were 1% high and 2% for 50 bond lengths, and 1% high and 13% for 53 coordination numbers. No formation energy or thermal conductivity was compared. Those cases had ε∞ from VASP's finite field at one k-point, so the index and κ with our DFT code's ε∞ haven't been compared with measurements.", "properties": {"density": {"bar": "met", "least_change_taken_as_resolved": "12%"}, "Young's modulus": {"bar": "missed, with an error in a change of 21% (23% among films), against a bar of 11% and 64% for predicting no change", "least_change_taken_as_resolved": "26%"}, "refractive index": {"bar": "missed, with an error in a change of 4.1% among films, against a bar of 3.5% and 19% for predicting no change", "least_change_taken_as_resolved": "7%"}, "dielectric constant κ": {"bar": "missed, with an error in a change of 37% (45% among films), against a bar of 15% and 90% for predicting no change", "least_change_taken_as_resolved": "57%"}, "mean bond length": {"bar": "missed, with an error in a change of 2.7% among films, against a bar of 2% and 22% for predicting no change", "least_change_taken_as_resolved": "4%"}, "mean coordination number": {"bar": "missed, with an error in a change of 13% (15% among films), against a bar of 10% and 69% for predicting no change", "least_change_taken_as_resolved": "17%"}}}, "atoms_in_the_cell": {"Al": 5, "In": 5, "O": 65, "Sn": 25}, "density_g_per_cm3": 6.277, "youngs_modulus_gpa": 142.157, "mean_coordination": 5.771, "mean_bond_length_angstrom": 2.052, "formation_energy_ev_per_atom": -1.93, "static_dielectric_constant": 13.663, "refractive_index": 2.084, "bulk_modulus_gpa": 121.842, "shear_modulus_gpa": 54.443, "electronic_dielectric_constant": 4.146, "hse06_gap_between_levels_at_gamma_ev": 2.512, "failures": [], "structure_from_the_learned_potential": {"cubic_cell_side_angstrom": 10.793, "positions_angstrom": {"Al": [[2.893, 7.572, 4.553], [6.002, 6.291, 8.315], [5.045, 10.149, 0.083], [2.366, 6.932, 1.962], [5.525, 6.392, 5.296]], "In": [[6.784, 8.074, 2.376], [9.854, 7.175, 2.012], [3.523, 10.041, 2.551], [10.72, 5.862, 4.924], [8.322, 0.617, 5.965]], "O": [[7.603, 5.302, 9.004], [5.546, 1.817, 2.554], [8.067, 9.43, 6.64], [5.318, 3.983, 0.973], [1.313, 2.008, 8.515], [3.212, 10.781, 6.823], [10.041, 6.935, 8.874], [10.498, 9.288, 1.278], [8.199, 7.859, 0.737], [8.37, 3.23, 3.057], [2.608, 8.593, 1.266], [6.501, 10.588, 4.358], [4.673, 2.845, 9.487], [1.424, 7.09, 3.592], [8.691, 8.308, 3.391], [6.074, 0.814, 10.703], [5.802, 4.874, 4.368], [6.239, 7.708, 4.359], [9.676, 1.668, 7.241], [8.096, 3.226, 0.484], [3.224, 5.619, 1.116], [1.101, 6.171, 6.845], [4.795, 9.687, 9.211], [10.372, 9.317, 9.207], [3.268, 3.937, 3.337], [2.108, 8.428, 6.149], [10.488, 5.261, 2.882], [3.689, 0.309, 0.788], [4.631, 2.257, 6.064], [9.221, 5.499, 0.551], [2.295, 3.953, 6.335], [5.407, 9.279, 1.529], [1.338, 1.782, 5.416], [6.65, 6.628, 6.623], [2.223, 5.177, 9.182], [10.477, 4.136, 8.558], [5.452, 5.865, 10.041], [8.522, 5.885, 4.651], [1.912, 8.417, 8.863], [9.969, 7.644, 5.89], [0.133, 1.882, 1.792], [6.301, 0.762, 7.18], [3.876, 6.964, 3.075], [5.229, 9.175, 6.575], [4.845, 4.75, 7.688], [9.881, 4.059, 5.993], [4.21, 7.101, 8.102], [9.96, 1.44, 10.042], [3.512, 9.25, 4.403], [6.948, 7.88, 8.844], [3.78, 6.384, 5.551], [7.457, 2.472, 8.816], [9.151, 0.545, 4.044], [8.369, 0.531, 1.555], [7.134, 3.941, 6.72], [6.52, 5.996, 1.923], [0.47, 3.926, 0.345], [0.808, 6.947, 0.573], [1.418, 0.118, 10.159], [0.355, 10.135, 6.831], [7.933, 10.274, 9.409], [3.485, 0.865, 4.197], [2.888, 2.912, 0.449], [7.267, 2.166, 5.005], [1.161, 10.313, 3.461]], "Sn": [[3.114, 2.764, 4.853], [8.0, 1.323, 10.454], [0.576, 3.002, 6.897], [5.66, 2.816, 7.715], [7.136, 5.083, 0.211], [8.026, 7.787, 5.339], [10.265, 0.067, 2.501], [4.716, 2.058, 0.773], [1.831, 10.5, 5.331], [4.696, 5.156, 2.605], [6.532, 9.697, 8.029], [3.846, 4.625, 10.278], [3.016, 5.628, 7.281], [8.63, 3.899, 7.978], [0.42, 8.046, 7.394], [0.006, 0.417, 8.512], [1.149, 2.064, 10.731], [7.689, 4.111, 4.759], [1.189, 8.99, 10.719], [3.536, 8.944, 7.721], [8.68, 8.319, 9.724], [9.757, 3.768, 1.722], [7.329, 1.277, 3.17], [4.949, 0.186, 5.55], [0.235, 5.521, 9.963]]}}, "structure_relaxed_by_dft": {"cubic_cell_side_angstrom": 10.766, "positions_angstrom": {"Al": [[2.943, 7.573, 4.551], [6.007, 6.245, 8.302], [4.974, 10.112, 0.097], [2.374, 6.927, 1.955], [5.568, 6.339, 5.316]], "In": [[6.754, 8.119, 2.408], [9.804, 7.168, 2.0], [3.472, 10.036, 2.554], [0.009, 5.87, 4.847], [8.26, 0.611, 5.956]], "O": [[7.572, 5.235, 9.05], [5.495, 1.781, 2.563], [8.068, 9.392, 6.66], [5.324, 3.965, 1.008], [1.258, 2.048, 8.459], [3.211, 10.751, 6.82], [10.002, 6.94, 8.841], [10.478, 9.275, 1.276], [8.162, 7.888, 0.759], [8.316, 3.276, 3.012], [2.596, 8.584, 1.252], [6.52, 10.555, 4.344], [4.596, 2.848, 9.449], [1.462, 7.093, 3.594], [8.693, 8.373, 3.386], [6.013, 0.789, 10.724], [5.867, 4.837, 4.389], [6.246, 7.679, 4.377], [9.571, 1.752, 7.241], [8.115, 3.212, 0.431], [3.214, 5.6, 1.143], [1.126, 6.17, 6.834], [4.762, 9.652, 9.196], [10.317, 9.318, 9.177], [3.277, 3.948, 3.346], [2.103, 8.424, 6.118], [10.542, 5.269, 2.8], [3.614, 0.321, 0.773], [4.618, 2.224, 6.029], [9.178, 5.509, 0.548], [2.307, 3.942, 6.312], [5.341, 9.267, 1.554], [1.339, 1.764, 5.402], [6.706, 6.573, 6.628], [2.212, 5.157, 9.152], [10.415, 4.236, 8.37], [5.411, 5.828, 10.015], [8.553, 5.921, 4.57], [1.893, 8.399, 8.83], [9.991, 7.65, 5.834], [0.116, 1.857, 1.764], [6.27, 0.728, 7.146], [3.894, 6.975, 3.065], [5.223, 9.108, 6.565], [4.889, 4.735, 7.604], [10.017, 4.002, 5.61], [4.201, 7.066, 8.092], [9.876, 1.472, 9.979], [3.578, 9.248, 4.417], [6.913, 7.834, 8.845], [3.814, 6.375, 5.541], [7.294, 2.336, 8.893], [9.163, 0.615, 4.072], [8.327, 0.487, 1.603], [7.254, 3.849, 6.787], [6.493, 6.031, 1.931], [0.406, 3.893, 0.241], [0.808, 6.939, 0.541], [1.393, 0.128, 10.094], [0.324, 10.141, 6.804], [7.876, 10.221, 9.429], [3.461, 0.868, 4.168], [2.846, 2.924, 0.495], [7.246, 2.192, 5.0], [1.166, 10.259, 3.464]], "Sn": [[3.11, 2.754, 4.838], [7.947, 1.246, 10.509], [0.537, 3.037, 6.807], [5.613, 2.791, 7.676], [7.092, 5.072, 0.261], [8.042, 7.775, 5.325], [10.226, 0.045, 2.533], [4.668, 2.056, 0.782], [1.816, 10.487, 5.339], [4.724, 5.158, 2.647], [6.507, 9.654, 8.02], [3.81, 4.618, 10.284], [3.03, 5.6, 7.257], [8.558, 3.687, 8.233], [0.412, 8.032, 7.366], [10.738, 0.446, 8.473], [1.142, 2.051, 10.686], [7.833, 4.106, 4.828], [1.175, 8.975, 10.677], [3.526, 8.907, 7.703], [8.645, 8.291, 9.706], [9.746, 3.772, 1.706], [7.301, 1.324, 3.181], [4.927, 0.124, 5.506], [0.24, 5.527, 9.894]]}}, "run_times": ["r²SCAN response to a field in our DFT code, 4 runs (100 atoms): 27 to 33 s each on one H100."]}